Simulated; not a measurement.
{"material": "amorphous SiO₂/largely crystalline HfO₂ with an oxide layer of 75% Ta and 25% B", "family": "dipole layers between amorphous silica and largely crystalline hafnia", "design": {"dopant": "Ta", "codopant": "B", "share": 25}, "added_cations_1e14_per_cm2": {"B": 1.81, "Ta": 5.44}, "method": "Learned potentials made this structure. NEP89 quenched the two films, and PET-MAD relaxed them, and then, with every mass set to 25 u, melted the middle of the stack at 5000 K, held it at 3200 K for 4.5 ps, cooled it to 1400 K in 9 ps and then to 100 K, and relaxed it. r²SCAN at 500 eV (PAW, Γ point, dipole correction) then relaxed it for up to 12 steps, towards 0.12 eV/Å. Atoms tagged 0 stayed where the potentials put them, and those tagged 2 moved as one body. The undoped stacks' and crystalline oxides' values were calculated beforehand in the DFT code, with the same PAW files. A threshold shift is the vacuum step of a blank, which is the same stack with a layer of HfO₂, less this stack's.", "check_against_measurements": "This method missed its check: for six elements, differences between mean shifts were 0.32 V off, where 0.25 was allowed and predicting no change gives 0.44. That supports a large change's direction, and not its size. The other quantities are unchecked.", "limits": "There is no silicon channel, gate metal or fixed charge, and the layer was put at the interface by hand. The potentials have no explicit long-range electrostatics. PET-MAD's energies favour large dipoles more than r²SCAN's do, so it probably exaggerates differences between layers. The slab's free faces can set its gap. The melt's height is fixed by an assumed volume for each oxide, which the added thickness mostly repeats.", "note": "This is one small glass. Its step scatters from glass to glass by 0.6 to 1.2 V, depending on the layer, so only the mean of many is a prediction. A state's shares are as the DFT code divides it among the atoms, and another division would give other shares.", "zero_of_the_shifts": "The blank only adds HfO₂ to HfO₂, which should shift nothing, yet its vacuum step lies 0.26 ± 0.05 V from that of the stack with no layer, for an unknown cause. So the zero of these shifts is unsure by about that much, and those from the blank were mostly more negative than the measured ones. This layer's mean shift is negative from the blank and positive from the stack with no layer, so the calculation doesn't show which way it moves a threshold.", "threshold_shift_of_all_cells_V": {"mean": -0.189, "standard_error": 0.071, "cells": 127, "mean_from_the_stack_with_no_layer": 0.075}, "r2SCAN": {"vacuum_step_hafnia_less_silica_eV": -1.454, "slab_gap_eV": 3.915, "highest_filled_state_shares": {"O": 0.96, "Si": 0.0, "Hf": 0.02, "Ta": 0.01, "B": 0.0}, "lowest_empty_state_shares": {"O": 0.36, "Si": 0.01, "Hf": 0.1, "Ta": 0.53, "B": 0.0}, "threshold_shift_V": 0.503, "largest_force_left_eV_per_angstrom": 0.197, "dopants": {"B": {"effective_coordination_number": 2.97, "oxygen_bond_angstrom": 1.358, "share_of_its_oxygens_on_Si": 0.5, "share_of_its_oxygens_on_Hf": 0.5}, "Ta": {"effective_coordination_number": 4.98, "oxygen_bond_angstrom": 1.935, "share_of_its_oxygens_on_Si": 0.15, "share_of_its_oxygens_on_Hf": 0.7}}, "Si_O_Si_bridges": 44, "oxygens_on_one_Si": 8, "O_O_bonds": 0}, "structure_from_the_learned_potentials": {"cell_angstrom": [10.5, 10.5, 29.0], "elements": "O O O O Si O O Si O O O Si O O Si O O Si O O O O O O O O O O Si O Si O Si O O Si O Si O O O O Si O Si O O Si O O Si Si Si O O Si O O O O O Si Si O Si Si O Si Si Si O O O O O O O O O O Hf Hf Hf Hf Hf O Hf O O Hf Hf O O O O O O O O Hf O O O Hf Hf O Hf O O Hf Hf O Hf O O Hf O O O O O O Hf O O Hf Hf Hf O O Hf Hf Hf O Hf O O O O O O O O O O O O O Ta O Ta O O O O B O Ta O O O Ta O O Ta O B Ta O O", "tags": "01000010101100001000110010110110011101110110101010101000111111100011011021212121222121112212122222112212122111122221211112211211211122221111122111111111111111111111111111", "positions_angstrom": [[1.927, 1.31, 7.496], [9.28, 9.927, 10.833], [3.949, 4.829, 5.725], [0.362, 1.265, 5.375], [1.901, 1.433, 5.863], [4.692, 8.739, 5.241], [8.723, 8.061, 12.463], [2.369, 4.428, 5.855], [3.964, 9.387, 11.711], [0.579, 6.617, 7.299], [1.364, 4.867, 10.761], [5.949, 6.91, 13.616], [9.398, 4.539, 7.076], [5.057, 4.369, 7.926], [8.849, 8.543, 5.921], [2.846, 0.21, 5.349], [2.902, 4.784, 12.825], [0.757, 1.27, 8.613], [10.086, 7.746, 5.2], [2.122, 8.178, 5.72], [1.092, 0.156, 9.67], [10.365, 2.947, 11.97], [7.41, 8.107, 5.288], [7.438, 3.297, 8.301], [5.985, 3.023, 10.331], [5.612, 6.641, 6.535], [5.0, 7.844, 9.432], [3.868, 5.629, 10.408], [5.364, 5.053, 6.495], [2.849, 2.278, 13.943], [6.105, 2.498, 11.868], [6.166, 9.104, 7.359], [8.04, 3.655, 6.824], [4.523, 5.184, 17.814], [9.912, 5.789, 9.095], [9.504, 7.399, 8.866], [9.86, 1.13, 7.808], [2.607, 8.693, 12.267], [5.603, 0.964, 11.904], [2.506, 2.632, 11.427], [2.357, 2.89, 5.302], [0.263, 8.23, 9.511], [8.184, 8.736, 11.117], [6.804, 4.389, 6.014], [3.332, 3.216, 12.723], [1.598, 4.3, 7.311], [6.679, 9.252, 11.284], [5.981, 8.136, 6.051], [9.992, 0.997, 14.043], [1.528, 5.65, 5.1], [5.31, 10.1, 11.124], [9.491, 1.085, 6.221], [6.206, 4.049, 9.1], [8.904, 10.156, 5.769], [3.611, 9.394, 7.547], [0.962, 7.053, 5.782], [7.568, 2.655, 12.602], [2.399, 7.165, 11.823], [8.261, 7.672, 9.902], [0.679, 2.69, 9.448], [6.39, 5.534, 9.775], [0.32, 9.518, 10.489], [5.243, 6.523, 10.399], [8.875, 8.168, 7.495], [4.966, 9.235, 8.438], [0.256, 5.11, 7.814], [5.737, 8.467, 14.077], [1.074, 3.26, 10.918], [3.306, 9.262, 5.948], [2.628, 5.631, 11.455], [5.095, 10.412, 9.53], [8.444, 2.309, 6.001], [2.442, 6.626, 23.838], [0.283, 7.814, 18.336], [2.438, 1.377, 23.84], [3.348, 1.241, 17.678], [5.94, 9.066, 23.896], [7.603, 2.989, 18.143], [4.187, 1.416, 21.886], [6.516, 3.991, 16.083], [9.44, 5.255, 22.366], [4.19, 2.67, 23.47], [0.691, 7.918, 23.468], [0.89, 6.345, 19.653], [7.689, 7.919, 23.468], [1.239, 9.4, 11.804], [9.545, 9.546, 18.616], [2.506, 7.687, 19.697], [7.689, 1.419, 21.885], [0.69, 2.668, 23.469], [2.317, 10.028, 17.611], [2.441, 9.067, 23.9], [5.452, 2.84, 19.864], [0.692, 4.14, 22.08], [0.686, 1.418, 21.884], [2.44, 3.818, 23.898], [9.439, 6.623, 23.838], [7.687, 6.669, 21.883], [6.922, 0.224, 15.732], [0.043, 7.453, 16.215], [5.938, 6.626, 23.838], [9.44, 3.814, 23.891], [9.537, 2.892, 19.816], [2.442, 0.005, 22.371], [7.588, 1.484, 19.573], [5.94, 1.377, 23.84], [5.94, 5.255, 22.367], [4.141, 9.328, 18.262], [10.299, 2.851, 17.162], [4.377, 1.242, 19.495], [5.671, 9.268, 15.857], [7.69, 9.392, 22.08], [5.94, 0.006, 22.37], [9.441, 9.063, 23.891], [5.941, 3.817, 23.895], [4.216, 4.39, 19.656], [4.188, 6.667, 21.881], [8.133, 8.375, 19.107], [5.646, 7.839, 19.939], [3.695, 9.94, 15.626], [5.854, 5.335, 20.329], [4.19, 4.14, 22.081], [4.19, 7.917, 23.468], [9.342, 5.688, 20.036], [7.379, 5.64, 18.069], [7.69, 2.67, 23.469], [9.879, 1.021, 16.174], [0.781, 1.973, 19.851], [4.19, 9.39, 22.081], [2.492, 5.259, 20.323], [9.094, 4.347, 18.336], [7.325, 6.749, 19.767], [9.442, 0.005, 22.368], [0.694, 9.391, 22.082], [2.44, 5.255, 22.368], [7.69, 4.142, 22.079], [4.964, 2.034, 15.726], [0.768, 4.864, 18.334], [5.938, 0.149, 20.312], [9.279, 0.254, 20.274], [9.613, 5.568, 16.661], [9.44, 1.373, 23.841], [0.689, 6.666, 21.884], [2.868, 10.379, 20.223], [8.57, 0.702, 17.858], [6.155, 7.605, 16.768], [2.467, 3.575, 16.343], [10.418, 3.803, 14.558], [9.298, 2.596, 13.543], [5.24, 6.01, 14.792], [0.711, 4.448, 16.195], [6.0, 1.137, 18.067], [9.557, 7.52, 14.557], [2.683, 2.674, 19.753], [8.378, 2.293, 15.395], [2.723, 9.05, 15.146], [5.539, 6.764, 12.021], [3.09, 1.938, 15.796], [9.92, 9.487, 16.563], [7.532, 6.537, 13.828], [2.594, 8.695, 13.877], [5.893, 5.658, 16.632], [1.476, 0.818, 16.043], [1.434, 6.087, 15.703], [4.015, 8.637, 20.032], [0.792, 0.368, 18.631], [8.608, 7.368, 13.62], [6.73, 2.056, 16.516], [4.944, 3.274, 12.683], [1.914, 8.59, 16.154]]}, "structure_after_r2SCAN": {"cell_angstrom": [10.5, 10.5, 29.0], "elements": "O O O O Si O O Si O O O Si O O Si O O Si O O O O O O O O O O Si O Si O Si O O Si O Si O O O O Si O Si O O Si O O Si Si Si O O Si O O O O O Si Si O Si Si O Si Si Si O O O O O O O O O O Hf Hf Hf Hf Hf O Hf O O Hf Hf O O O O O O O O Hf O O O Hf Hf O Hf O O Hf Hf O Hf O O Hf O O O O O O Hf O O Hf Hf Hf O O Hf Hf Hf O Hf O O O O O O O O O O O O O Ta O Ta O O O O B O Ta O O O Ta O O Ta O B Ta O O", "tags": "01000010101100001000110010110110011101110110101010101000111111100011011021212121222121112212122222112212122111122221211112211211211122221111122111111111111111111111111111", "positions_angstrom": [[1.927, 1.31, 7.496], [9.206, 9.984, 10.789], [3.949, 4.829, 5.725], [0.362, 1.265, 5.375], [1.901, 1.433, 5.863], [4.692, 8.739, 5.241], [8.641, 8.144, 12.443], [2.369, 4.428, 5.855], [3.873, 9.461, 11.665], [0.579, 6.617, 7.299], [1.357, 4.936, 10.553], [5.825, 6.996, 13.511], [9.398, 4.539, 7.076], [5.057, 4.369, 7.926], [8.849, 8.543, 5.921], [2.846, 0.21, 5.349], [2.817, 4.854, 12.667], [0.757, 1.27, 8.613], [10.086, 7.746, 5.2], [2.122, 8.178, 5.72], [1.066, 0.188, 9.706], [10.383, 3.061, 11.844], [7.41, 8.107, 5.288], [7.438, 3.297, 8.301], [5.91, 3.007, 10.265], [5.612, 6.641, 6.535], [4.998, 7.846, 9.383], [3.9, 5.604, 10.296], [5.364, 5.053, 6.495], [2.737, 2.306, 13.702], [6.04, 2.533, 11.804], [6.166, 9.104, 7.359], [8.04, 3.655, 6.824], [4.353, 5.128, 17.471], [9.867, 5.807, 9.077], [9.459, 7.409, 8.874], [9.86, 1.13, 7.808], [2.535, 8.698, 12.166], [5.511, 1.013, 11.9], [2.53, 2.726, 11.222], [2.357, 2.89, 5.302], [0.207, 8.261, 9.514], [8.112, 8.796, 11.084], [6.804, 4.389, 6.014], [3.292, 3.299, 12.558], [1.598, 4.3, 7.311], [6.612, 9.314, 11.266], [5.981, 8.136, 6.051], [9.94, 1.003, 13.768], [1.528, 5.65, 5.1], [5.24, 10.151, 11.108], [9.491, 1.085, 6.221], [6.204, 4.049, 9.076], [8.904, 10.156, 5.769], [3.611, 9.394, 7.547], [0.962, 7.053, 5.782], [7.529, 2.697, 12.464], [2.387, 7.23, 11.551], [8.205, 7.704, 9.896], [0.637, 2.729, 9.351], [6.425, 5.531, 9.743], [0.247, 9.551, 10.483], [5.254, 6.522, 10.318], [8.875, 8.168, 7.495], [4.966, 9.235, 8.438], [0.256, 5.11, 7.814], [5.511, 8.503, 14.025], [1.079, 3.34, 10.774], [3.306, 9.262, 5.948], [2.613, 5.683, 11.272], [5.063, 10.435, 9.506], [8.444, 2.309, 6.001], [2.264, 6.722, 23.474], [0.112, 7.824, 18.117], [2.26, 1.472, 23.477], [3.231, 1.184, 17.42], [5.762, 9.162, 23.532], [7.472, 2.976, 17.792], [4.009, 1.512, 21.522], [6.401, 3.945, 15.746], [9.263, 5.35, 22.002], [4.012, 2.765, 23.106], [0.513, 8.014, 23.104], [0.751, 6.382, 19.393], [7.511, 8.015, 23.104], [1.136, 9.41, 11.817], [9.349, 9.561, 18.309], [2.367, 7.757, 19.283], [7.511, 1.514, 21.522], [0.512, 2.764, 23.105], [2.164, 10.028, 17.512], [2.263, 9.162, 23.536], [5.39, 2.91, 19.55], [0.514, 4.236, 21.716], [0.508, 1.513, 21.52], [2.263, 3.913, 23.534], [9.261, 6.719, 23.474], [7.51, 6.764, 21.52], [6.808, 0.175, 15.462], [0.032, 7.412, 16.026], [5.76, 6.721, 23.474], [9.262, 3.91, 23.528], [9.238, 2.905, 19.585], [2.265, 0.1, 22.007], [7.448, 1.51, 19.275], [5.762, 1.472, 23.477], [5.762, 5.351, 22.003], [4.111, 9.24, 17.871], [10.322, 2.701, 17.089], [4.266, 1.342, 19.191], [5.495, 9.3, 15.836], [7.512, 9.487, 21.716], [5.762, 0.101, 22.007], [9.263, 9.159, 23.528], [5.763, 3.912, 23.531], [4.092, 4.423, 19.338], [4.01, 6.762, 21.517], [7.906, 8.347, 18.482], [5.608, 7.99, 19.774], [3.555, 10.02, 15.323], [5.688, 5.447, 19.964], [4.012, 4.235, 21.717], [4.012, 8.013, 23.104], [9.167, 5.769, 19.727], [7.216, 5.597, 17.771], [7.513, 2.765, 23.105], [9.807, 0.941, 15.893], [0.629, 2.378, 19.127], [4.012, 9.485, 21.718], [2.38, 5.364, 19.97], [8.864, 4.37, 18.108], [7.177, 6.817, 19.41], [9.264, 0.1, 22.005], [0.516, 9.487, 21.718], [2.263, 5.35, 22.004], [7.512, 4.237, 21.715], [4.861, 1.98, 15.441], [0.603, 4.588, 18.329], [5.768, 0.196, 19.978], [8.937, 0.159, 19.936], [9.604, 5.516, 16.546], [9.263, 1.468, 23.477], [0.511, 6.761, 21.52], [2.797, 10.375, 19.774], [8.444, 0.71, 17.504], [5.971, 7.526, 16.532], [2.374, 3.403, 16.155], [10.414, 3.775, 14.469], [9.274, 2.631, 13.355], [5.06, 5.977, 14.529], [0.702, 4.359, 16.088], [5.861, 1.136, 17.753], [9.62, 7.278, 14.339], [2.633, 2.778, 19.388], [8.36, 2.298, 15.176], [2.629, 9.028, 14.981], [5.51, 6.833, 11.911], [3.012, 1.776, 15.49], [9.828, 9.432, 16.257], [7.408, 6.64, 13.808], [2.505, 8.513, 13.765], [5.738, 5.601, 16.321], [1.356, 0.725, 15.824], [1.47, 6.014, 15.783], [3.924, 8.663, 19.695], [0.617, 0.446, 18.422], [8.548, 7.35, 13.529], [6.653, 2.014, 16.209], [4.902, 3.364, 12.599], [1.868, 8.574, 16.027]]}, "run_times": ["melt and quench of 2 cells with the learned potential PET-MAD, 64 runs (170 atoms): 2,229 to 7,857 s each on 4 vCPUs (AMD EPYC, Intel Xeon).", "r²SCAN relaxation, 128 runs (170 atoms): 117 to 1,176 s each on 16 vCPUs (AMD EPYC, Intel Xeon).", "HSE06 single point, 4 runs (170 atoms): 427 to 1,407 s each on 16 vCPUs (AMD EPYC, Intel Xeon)."]}